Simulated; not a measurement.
{"material": "amorphous C₅₆H₄₄ at 1.779 g/cm³", "nominal_atomic_percent": {"C": 56.0, "H": 44.0}, "how_its_cells_were_made": "Learned potentials (NEPs) cooled 6 melts of about 146 atoms (starting temperature 4000 K) at 8.8 to 140 K/ps, at the stated density. Of several coolings of each, the amorphous one of lowest energy was annealed by the learned potential PET-MAD. The amorphous ones were 6 from NEP89. VASP, in r²SCAN+rVV10 without spin, then relaxed each glass's atoms at 0 K. Springs hindered gas molecules from forming while it was hot. The density is an input. So fast a quench leaves far more dangling bonds than a real film has, and the composition may really crystallise or unmix.", "remarks": ["Some of these results are doubtful; see the notes after them."], "cell": "Number 4 of 6. One cell's values scatter about the glass's.", "atoms_in_the_cell": {"C": 82, "H": 64}, "structure": {"method": "A learned potential's quench, last relaxed in r²SCAN+rVV10 by our DFT code.", "cubic_cell_side_angstrom": 9.931, "positions_angstrom": {"C": [[6.18, 4.6, 5.63], [3.5, 3.3, 6.47], [7.46, 1.41, 6.11], [7.53, 4.48, 8.43], [1.5, 3.66, 5.12], [6.13, 8.7, 9.58], [6.54, 8.26, 6.54], [9.48, 3.52, 1.93], [6.21, 6.5, 8.62], [8.3, 9.51, 7.75], [0.44, 7.49, 1.31], [2.76, 3.0, 5.41], [6.3, 1.68, 0.7], [2.45, 7.15, 5.36], [2.93, 7.42, 1.31], [3.08, 9.42, 3.11], [7.75, 3.18, 7.86], [8.51, 4.79, 9.3], [6.56, 5.37, 7.78], [7.29, 0.68, 1.06], [0.33, 3.65, 0.64], [1.72, 8.07, 1.56], [0.18, 7.87, 5.01], [8.66, 2.33, 2.42], [2.3, 5.1, 9.66], [7.43, 8.51, 7.62], [5.08, 7.78, 0.2], [8.37, 5.86, 5.68], [8.84, 2.51, 8.59], [7.04, 7.69, 8.8], [8.06, 7.32, 9.82], [6.39, 4.37, 4.18], [8.05, 2.56, 3.61], [3.2, 6.08, 1.89], [8.14, 8.34, 0.76], [7.49, 1.46, 4.48], [3.23, 6.07, 5.63], [9.5, 0.0, 1.95], [2.49, 4.94, 1.23], [3.2, 4.4, 7.41], [5.24, 6.49, 9.56], [0.18, 6.23, 0.79], [2.17, 8.21, 6.32], [5.88, 3.33, 6.36], [6.06, 0.68, 5.92], [7.83, 3.92, 4.13], [8.7, 4.74, 4.72], [0.83, 8.43, 6.25], [4.92, 1.12, 6.88], [3.26, 8.89, 7.15], [8.71, 7.21, 4.94], [5.67, 7.5, 3.82], [1.08, 5.01, 0.68], [8.68, 6.0, 0.25], [3.19, 2.64, 0.78], [1.85, 9.32, 2.27], [5.97, 1.19, 4.47], [0.82, 0.23, 2.57], [3.93, 8.22, 0.77], [4.19, 0.47, 2.83], [9.64, 1.64, 7.64], [7.14, 9.33, 0.57], [8.66, 0.7, 6.82], [9.54, 3.71, 9.26], [9.44, 5.76, 6.78], [6.05, 9.16, 5.71], [2.86, 4.08, 8.78], [3.56, 0.39, 6.63], [1.03, 1.24, 3.62], [6.27, 3.01, 0.87], [6.95, 5.49, 6.29], [3.29, 5.69, 6.99], [5.46, 0.08, 3.58], [1.34, 7.08, 4.37], [0.75, 0.92, 8.49], [2.98, 3.63, 1.67], [8.53, 0.97, 1.79], [9.23, 8.45, 1.69], [3.17, 2.86, 9.31], [7.14, 2.68, 6.77], [4.78, 2.63, 6.62], [5.3, 8.8, 4.49]], "H": [[1.5, 1.66, 8.78], [3.11, 2.23, 4.74], [3.48, 1.67, 1.12], [3.69, 9.27, 0.65], [0.32, 3.65, 2.7], [7.02, 3.57, 1.41], [9.26, 0.3, 5.99], [5.49, 6.67, 4.5], [4.15, 8.26, 7.11], [5.08, 7.36, 2.92], [1.05, 6.05, 4.14], [0.38, 4.03, 8.54], [9.52, 4.75, 7.14], [1.32, 4.45, 5.84], [2.77, 1.03, 6.99], [9.74, 4.56, 4.6], [4.26, 5.86, 1.84], [1.06, 2.85, 0.6], [6.22, 9.76, 2.85], [1.58, 7.53, 3.42], [5.47, 3.58, 0.42], [6.71, 7.51, 3.51], [7.98, 0.52, 4.19], [5.62, 4.81, 7.74], [4.26, 8.69, 4.81], [3.35, 5.3, 4.89], [0.01, 8.77, 4.39], [1.51, 4.08, 4.11], [1.28, 0.12, 8.0], [1.52, 0.81, 4.49], [1.67, 2.05, 3.26], [0.33, 0.54, 9.42], [2.94, 6.1, 2.95], [3.12, 6.48, 7.72], [0.47, 6.03, 6.36], [8.06, 5.73, 1.14], [6.28, 7.22, 6.34], [9.24, 6.45, 7.6], [2.42, 6.13, 9.33], [3.41, 0.39, 5.55], [3.24, 3.52, 2.72], [8.41, 1.87, 9.36], [8.0, 7.98, 5.2], [0.22, 2.29, 6.92], [6.31, 5.28, 3.59], [5.69, 3.66, 3.73], [3.57, 2.08, 8.68], [5.49, 1.27, 0.11], [2.97, 8.94, 8.21], [8.86, 4.4, 2.07], [3.9, 1.49, 3.09], [4.57, 5.66, 9.7], [4.44, 0.48, 1.78], [8.85, 9.5, 8.67], [0.66, 2.98, 5.17], [5.26, 0.96, 7.9], [0.27, 8.98, 6.98], [3.52, 8.44, 3.12], [2.73, 9.59, 4.12], [5.66, 9.41, 8.9], [8.55, 7.0, 3.88], [8.91, 8.11, 2.68], [0.1, 1.66, 3.95], [5.39, 2.09, 4.36]]}}, "density": {"method": "It's an input.", "g_per_cm3": 1.78}, "pressure": {"method": "The static pressure at that density, in r²SCAN+rVV10 by our DFT code.", "known_error": "It was within 1.5 GPa of VASP's in 19 films. It depends on the quench, and isn't a prediction of a deposited film's stress.", "gpa": 7.3}, "thermal_conductivity": {"method": "Calculated by the harmonic theory of Allen and Feldman, in r²SCAN+rVV10 without spin, by our plane-wave PAW DFT code. That relaxed the cell's atoms again at its volume, to 0.003 eV/Å, and found its force constants by perturbation theory, at 500 eV and the k-point (¼, ¼, ¼). They were interpolated to 4×4×4 wavevectors, with the long-ranged forces of the Born charges. A mode's diffusivity sums its couplings to the others by the heat flux, and we gave that sum's delta function a Gaussian's standard deviation of 2.5 meV, which is four spacings of the lower half of the modes. The modes have Bose–Einstein statistics, and the structure is frozen at every temperature. Anharmonicity, the long free paths of sound waves, any electrons' heat and a film's interfaces are left out.", "known_error": "It failed its check, and can read far too low. For 17 films of silicon nitride, silicon and carbon at room temperature, it gave a median 0.7 of the measured value, and 0.4 to 1.0 for eight in ten. It told them apart no better than one constant does. Hydrogenated silicon came out at a third of the measured value, and a bulk diamond-like carbon at under a tenth. Three carbon films read 0.8 to 1.5 at room temperature, and 0.4 to 0.9 at 100 K.", "cautions": ["Some of these results are doubtful; see the notes after them."], "at_300_k_w_per_m_k": 0.923, "along_x_y_and_z_at_300_k_w_per_m_k": [0.945, 1.11, 0.718], "by_temperature_w_per_m_k": {"100 K": 0.354, "150 K": 0.542, "200 K": 0.694, "250 K": 0.82, "300 K": 0.923, "400 K": 1.08, "500 K": 1.18, "600 K": 1.26}, "notes_on_the_results": {"cautions": ["In this cell, halving or doubling the Gaussian changes the value at 100 K by 10%."]}}, "dielectric_response": {"method": "Perturbation theory in r²SCAN+rVV10 by our DFT code, on a shifted 2×2×2 mesh, with the ions' part from the harmonic modes at Γ. One soft mode can dominate that part in a cell.", "known_error": "These weren't checked against measurements, and defect levels in a quenched cell's gap can inflate them. In 16 cells the electronic constant was a median 7% above that of a method in VASP, and the static one 11%.", "electronic_dielectric_constant": 5.29, "static_dielectric_constant": 5.58, "mean_born_charges_e": {"C": -0.01, "H": 0.02}}, "notes_on_the_results": {"remarks": ["The cells together hold free molecules, which a real film might lose: 1 CH4."]}, "run_times": ["r²SCAN+rVV10 relaxation, perturbation theory with a field and Allen–Feldman sums in our DFT code (146 atoms): 814 s on 16 vCPUs (Intel Xeon)."]}